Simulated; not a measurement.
{"formula": "Li4RhSnO6", "space_group": "C2", "property": "electric field gradients and quadrupole couplings", "method": {"name": "r²SCAN", "program": "dft", "known_error": "In our tests on 74 crystals, none a known magnet or with a U, 83 quadrupole couplings lay typically 10% from the measured ones, but small ones can be far off, and in four salts with nearly degenerate d orbitals Fe's Mössbauer splittings were mostly 1.6 to 3 times too large."}, "notes": ["The gradients are for atoms at rest. Vzz is the tensor's principal value of largest size. A coupling is the size of eQVzz/h, for the isotope's tabulated quadrupole moment Q (Stone, IAEA, INDC(NDS)-0833, 2021). A site's number counts its element's sites in the structure's order.", "Spin–orbit coupling is left out, which can move the gradients at and beside Sn. In our tests it moved some heavy elements' by next to nothing, and Bi's in Bi₂Se₃ by over half.", "The gradients are those of the magnetic state, whose order, uneven filling of the orbitals or slight distortion can give a site a gradient or an asymmetry that the structure's symmetry forbids. Where it makes a site's atoms differ, the largest is given. An NQR line leaves out the hyperfine field of that order, which would split it.", "The remaining notes are on the crystal's structure and ground state.", "The magnetic orders were compared without spin–orbit coupling, which is strong on Rh, and can change which is lowest.", "r²SCAN can choose the wrong magnetic order, or give one to a crystal that really has none."], "caution": "Some of these results are doubtful; see the notes after them.", "structure": {"cell": {"a": 5.222, "b": 9.022, "c": 5.132, "beta": 109.36}, "sites": [["Li", "2a", 0, 0, 0], ["Li", "2a", 0, 0.3035, 0], ["Li", "2a", 0, 0.6204, 0], ["Li", "2b", 0, 0.4769, 0.5], ["Rh", "2b", 0, 0.1422, 0.5], ["Sn", "2b", 0, 0.8056, 0.5], ["O", "4c", 0.2265, 0.9766, 0.7336], ["O", "4c", 0.247, 0.1462, 0.2627], ["O", "4c", 0.241, 0.2922, 0.7324]], "relaxed_in": "r²SCAN", "starting_structure": "a calculated one from the Open Quantum Materials Database"}, "values": {"sites": {"Li1": {"Vzz_1e21_V_per_m2": -0.11, "asymmetry": 0.38, "Vzz_axis": "at 82° to its shortest bond (to O)", "isotope": "7Li", "quadrupole_coupling_size_MHz": 0.106, "highest_NQR_line_MHz": 0.054}, "Li2": {"Vzz_1e21_V_per_m2": 0.044, "asymmetry": 0.02, "Vzz_axis": "at 49° to its shortest bond (to O)", "isotope": "7Li", "quadrupole_coupling_size_MHz": 0.042, "highest_NQR_line_MHz": 0.021}, "Li3": {"Vzz_1e21_V_per_m2": 0.06, "asymmetry": 0.21, "Vzz_axis": "at 71° to its shortest bond (to O)", "isotope": "7Li", "quadrupole_coupling_size_MHz": 0.058, "highest_NQR_line_MHz": 0.029}, "Li4": {"Vzz_1e21_V_per_m2": -0.035, "asymmetry": 0.85, "Vzz_axis": "along c", "isotope": "7Li", "quadrupole_coupling_size_MHz": 0.034, "highest_NQR_line_MHz": 0.019}, "Rh": {"Vzz_1e21_V_per_m2": -18.8, "asymmetry": 0.01}, "Sn": {"Vzz_1e21_V_per_m2": 4.12, "asymmetry": 0.08}, "O1": {"Vzz_1e21_V_per_m2": -8.29, "asymmetry": 0.53, "isotope": "17O", "quadrupole_coupling_size_MHz": 5.13, "highest_NQR_line_MHz": 1.47}, "O2": {"Vzz_1e21_V_per_m2": -8.21, "asymmetry": 0.77, "isotope": "17O", "quadrupole_coupling_size_MHz": 5.08, "highest_NQR_line_MHz": 1.4}, "O3": {"Vzz_1e21_V_per_m2": 6.14, "asymmetry": 0.41, "isotope": "17O", "quadrupole_coupling_size_MHz": 3.8, "highest_NQR_line_MHz": 1.11}}}, "ground_state": {"method": "r²SCAN", "program": "dft", "energy_above_hull_meV_per_atom": 12, "magnetic_order": "antiferromagnetic"}, "notes_on_the_results": {"notes": ["Where the asymmetry is near 1, Vzz's sign and axis say little.", "The remaining notes are on the crystal's structure and ground state.", "Without a U, the gap in r²SCAN of a compound with moments on an open d shell can be several times too narrow."]}, "run_times": {"this_property": ["r²SCAN single point with electric field gradients (24 atoms, 160 k-points, spin-polarised): 41 s on 16 vCPUs (Intel Xeon)."]}}